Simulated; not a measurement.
{"formula": "CdZn4O5", "space_group": "I-4m2", "property": "point defect", "of": {"defect": "Li on Cd's site"}, "method": {"name": "HSE06 supercell at one k-point, with the atoms held where r²SCAN left them after a search in PBEsol, and corrected for its size", "program": "VASP 6.6.1, with our DFT code for the band gap and the permittivities, and pydefect 0.10.1 for the correction", "known_error": "Only two deep acceptors' levels were checked, which were 0.06 and 0.13 eV deeper than measured; it binds localised holes less deeply than our study in r²SCAN, by up to 2 eV in the widest gaps."}, "notes": ["Charges from +1 to −1 were calculated, in a supercell of 90 atoms whose images lie 9.8 Å apart. There, at one mean-value k-point, away from Γ, VASP relaxed nine defect structures with PBEsol, and then, with r²SCAN, the best at each charge that the defect held. A relaxation stops, often at its first step in the second functional, once it is predicted to gain under 4 meV more in the first or 8 meV in the second, and that gain is counted. One that runs out of steps may have up to 50 meV left. The size correction (after Kumagai and Oba) uses a static permittivity of 10.1 to 10.4 by axis.", "This Li has no valence electron left to give once the defect's charge is −1, so at +1 the further holes are on the host's atoms. Only the nearest neighbours are listed, so longer bonds may be left out.", "The remaining notes are on the crystal's structure and ground state.", "The gap of an oxide of Zn, Cd, In or tetravalent Sn in r²SCAN is often half the real one."], "caution": "Some of these results are doubtful; see the notes after them.", "values": {"host_band_gap_eV": 1.89, "stable_charges": [1, 0, -1], "further_charges_may_be_stable": true, "transition_levels": [{"charges": "+1/0", "above_valence_band_eV": 0.0, "below_conduction_band_eV": 1.88}, {"charges": "0/-1", "above_valence_band_eV": 0.2, "below_conduction_band_eV": 1.69}]}, "structure": {"cell": {"a": 3.276, "c": 23.46}, "sites": [["Cd", "2a", 0, 0, 0], ["Zn", "4e", 0, 0, 0.2028], ["Zn", "4e", 0, 0, 0.3914], ["O", "2c", 0, 0.5, 0.25], ["O", "4f", 0, 0.5, 0.0615], ["O", "4f", 0, 0.5, 0.6557]], "relaxed_in": "r²SCAN", "starting_structure": "a calculated one, made by putting other elements into a structure from the Materials Project or the Crystallography Open Database and relaxing it with the learned potential PET-OMat"}, "ground_state": {"method": "r²SCAN", "program": "our DFT code", "energy_above_hull_meV_per_atom": 38, "magnetic_order": "none"}, "notes_on_the_results": {"notes": ["VASP then ran HSE06 on three of the defect's structures and on the perfect cell, with the atoms held. Those are the states that were stable in r²SCAN or might become so, and the hybrid hasn't tested any other charge. The valence-band top is the perfect cell's highest level, moved by r²SCAN's step from its k-point to the true top, and the gap of 1.9 eV is HSE06's by our DFT code.", "As the Fermi level rises through the gap, the defect's charge goes from +1 to 0, then −1. (+1/0) lies 0.00 eV above the valence-band top and 1.88 eV below the conduction-band bottom. (0/−1) lies 0.20 eV above the valence-band top and 1.69 eV below the conduction-band bottom.", "Counting from the valence-band top, the study from r²SCAN's energies, in the same gap, has (0/−1) at 0.28 eV. That study's energy at a charge of 0 isn't plain r²SCAN's, whose self-interaction tends to spread a carrier. The trapped hole's energy is taken from its orbital, as calculated in the same structure without that carrier.", "At a charge of −1, it has 4 O at 2.02 Å, where Cd had 4 O at 2.18 Å. At a charge of 0, with one unpaired electron and 54% of the atoms' spin on one O, it has 4 O at 1.95 to 2.19 Å, where Cd had 4 O at 2.18 Å. At a charge of +1, it has 4 O at 1.86 to 2.02 Å, where Cd had 4 O at 2.18 Å, and lies 0.3 Å off the site, and 2 O atoms have moved 0.9 Å off their sites, and two O have formed a bond of 1.55 Å.", "At a charge of +1, HSE06 leaves a force of 1.0 eV/Å, net of any in the perfect cell, on an atom, so that state might gain up to some tenths of an eV by relaxing.", "No starting structure put a second hole into the first one's distortion, so a state with two may lie lower than any here, which would deepen its level or add one.", "The charge 0 is stable by only 0.10 eV, which is within this method's error, so it may not be stable at all. The level (+1/0) lies so near the valence-band top that the charge +1 may not be stable."]}, "run_times": {"this_property": ["Our DFT code, r²SCAN single point (10 atoms, 81 k-points): 4 s on 4 vCPUs (Intel Xeon 6975P-C).", "Our DFT code, HSE06 single point (10 atoms, 144 k-points): 15 min on 16 vCPUs (AMD EPYC).", "Our DFT code, r²SCAN single point with band energies (10 atoms, 243 k-points, bands at 4 k-points): 8 s on 4 vCPUs (AMD EPYC 9R45).", "Our DFT code, r²SCAN DFPT Γ-point phonons, permittivity and Born charges with their ground state (10 atoms, 288 k-points, 1,944-point k-mesh for the density and further k-points of its own for the field's response): 9.3 min on 4 vCPUs (Intel Xeon 6975P-C).", "pydefect, finite-size charge corrections, 16 runs: 2 to 5 s each on 4 vCPUs (AMD EPYC), summing to 42 s.", "Its runs, timed or not, include those on the perfect crystal, and the semilocal search for the defect's structures."]}}